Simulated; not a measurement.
{"formula": "Zr2Mn3Ni", "space_group": "R-3m", "property": "magnetic ordering temperature, exchange couplings and magnons", "method": {"name": "r²SCAN linear response, with a classical Monte Carlo", "program": "The DFT code and UppASD 6.0.2"}, "notes": ["The spins are turned slightly, with all the electrons free to relax, and the energy is mapped on E = −Σ J e·e over pairs of unit vectors, so a positive J favours parallel spins.", "The Curie–Weiss temperature is much rougher than an ordering temperature, and can have the wrong sign where couplings compete.", "A coupling's neighbours are the number of such pairs that an atom of its first site has, on average.", "The remaining notes are on the crystal's structure and ground state.", "r²SCAN can give a metal moments that are too large, or that the real one lacks, and can choose the wrong order.", "r²SCAN's large moments on Mn made several metals' volumes over 5% too large in our tests."], "caution": "Some of these results are doubtful; see the notes after them.", "structure": {"cell": {"a": 5.222, "c": 12.182}, "sites": [["Zr", "6c", 0, 0, 0.3739], ["Mn", "9d", 0.5, 0, 0.5], ["Ni", "3a", 0, 0, 0]], "relaxed_in": "r²SCAN", "starting_structure": "a calculated one from the Alexandria database"}, "values": {"curie_temperature_K": 640, "mean_field_temperature_K": 773, "curie_weiss_temperature_K": 773, "model_keeps_the_order": true, "magnon_bandwidth_meV": 244, "spin_wave_stiffness_meV_Å2": 453, "exchange_stiffness_pJ_per_m": 14, "mean_spins_with_what_they_induce_μB": {"Mn": 2.46}, "chief_couplings": [{"pair": "Mn–Mn", "distance_Å": 2.61, "neighbours": 4, "J_meV": 14.2}, {"pair": "Mn–Mn", "distance_Å": 4.33, "neighbours": 4, "J_meV": 20.4}, {"pair": "Mn–Mn", "distance_Å": 4.52, "neighbours": 4, "J_meV": 10.1}, {"pair": "Mn–Mn", "distance_Å": 5.06, "neighbours": 2, "J_meV": 7.4}, {"pair": "Mn–Mn", "distance_Å": 5.06, "neighbours": 4, "J_meV": -2.9}, {"pair": "Mn–Mn", "distance_Å": 5.22, "neighbours": 2, "J_meV": -4.6}, {"pair": "Mn–Mn", "distance_Å": 5.22, "neighbours": 4, "J_meV": -0.9}, {"pair": "Mn–Mn", "distance_Å": 5.69, "neighbours": 8, "J_meV": 2.6}]}, "ground_state": {"method": "r²SCAN", "program": "dft", "energy_above_hull_meV_per_atom": 0, "magnetic_order": "ferrimagnetic"}, "notes_on_the_results": {"notes": ["In this calculation it is a metal. The moments on Zr (1.14 μB) and Ni (0.45 μB) count as induced, and not as spins. Induced moments are by Hirshfeld's partitioning.", "All of one atom's couplings add up to: Mn +200 meV. The model fades them out between 12 and 24 Å, and each sum is of the faded ones, though the chief couplings are given whole.", "In the model this order is stable against every small turn, so no spiral, canting or other order lies lower.", "Couplings that oppose this order cancel 31% of those that favour it. The Monte Carlo's figure is sensitive to errors in that share.", "The magnons are from linear spin-wave theory without anisotropy. Their stiffness is the geometric mean of three principal values that run from 380 to 640 meV Å². The higher magnons would be broadened by the electrons' spin flips.", "The response is on a k-mesh of 1,024 points, with a smearing of 0.1 eV.", "A metal's distant couplings converge slowly. In our test on 142 metals of up to 16 atoms, by the force theorem, a k-mesh 1.5 times as fine, with the couplings faded out by 36 Å, changed the mean-field temperature by a median 1%. It changed those stiffnesses and magnon speeds that we would give as values by a median 3%, and one in ten by over 14%, and it reversed the order's stability against small turns in 9 of the metals."]}, "run_times": {"this_property": ["r²SCAN single point (6 atoms, 175 k-points, spin-polarised, light settings): 10 s on 4 vCPUs (AMD EPYC).", "r²SCAN single point with exchange couplings (6 atoms, 1,024 k-points, spin-polarised): 31 min on 8 vCPUs (Intel Xeon).", "UppASD, classical Heisenberg Monte Carlo temperature scan with the model's ground state and spin waves (3 spins and 2,706 couplings per cell, supercells of some thousands of spins): 6.3 min on 4 vCPUs (AMD EPYC).", "Together these used 4.5 vCPU-hours."]}}